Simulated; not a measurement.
{"formula": "C9H16O4", "space_group": "C2/c", "property": "orbital make-up of the electronic states", "method": {"name": "r²SCAN+rVV10, with Löwdin's projections of the states", "program": "our DFT code", "known_error": "In our tests on 61 crystals, our DFT code and VASP agreed within 0.05 eV on a centre and 1 point on a share nine times in ten, but another choice of orbitals often changes a share by 10 to 60% of itself, and typically moves a centre by 0.1 eV, or by 0.3 for an early metal's d and 0.7 for a metal's p."}, "notes": ["Our DFT code projects the states on free atoms' orbitals, made orthogonal by Löwdin's method, and our own script averages over energy, so counts and shares are approximate.", "A shell's centre is the mean energy of the middle 80% of its filled states, over all its element's atoms, and its marks are the means around their 10% and 90% points. Its count includes its share of the bonds, so a formally empty shell has one too.", "What a shell has below the lowest energy that is counted, as in the 2s bands of N, O and F, is left out, so its count can be short.", "Energies are from the valence-band top, and states are counted down to −12 eV. A shell may have gaps between its marks, so its centre is a mean and needn't be a level. Weight in a distant band can pull a mark far out, and the centre too.", "The shares of the highest filled and the lowest empty state are means over any states that are degenerate with them. Those within 0.3 eV can differ, since a flatter band nearby can outweigh that state.", "The rest of the states lies in shells that aren't named, such as most elements' outer s, or in no orbital, as between the atoms.", "The remaining notes are on the crystal's structure and ground state.", "In a crystal of molecules, the gap in r²SCAN+rVV10 was typically 35 to 45% narrower than by G₀W₀ in our tests."], "values": {"filled_shells": {"C 2p": {"electrons_per_atom": 2.8, "centre_eV": -3.72, "lower_mark_eV": -7.9, "upper_mark_eV": -1.1}, "H 1s": {"electrons_per_atom": 0.7, "centre_eV": -4.06, "lower_mark_eV": -9.0, "upper_mark_eV": -1.1}, "O 2p": {"electrons_per_atom": 4.7, "centre_eV": -3.27, "lower_mark_eV": -7.8, "upper_mark_eV": -0.3}}, "shares_within_0.3_eV_of_the_valence_band_top_percent": {"O 2p": 74, "C 2p": 21, "H 1s": 2, "the rest": 3}, "shares_within_0.3_eV_of_the_conduction_band_bottom_percent": {"C 2p": 53, "O 2p": 30, "H 1s": 11, "the rest": 7}, "shares_of_the_highest_filled_state_percent": {"O 2p": 71, "C 2p": 24, "H 1s": 2, "the rest": 3}, "shares_of_the_lowest_empty_state_percent": {"C 2p": 53, "O 2p": 30, "H 1s": 10, "the rest": 7}}, "structure": {"cell": {"a": 22.566, "b": 4.595, "c": 9.306, "beta": 112.2}, "sites": [["C", "4e", 0, 0.1922, 0.25], ["C", "8f", 0.049, 0.0062, 0.2159], ["C", "8f", 0.0983, 0.1783, 0.1756], ["C", "8f", 0.1474, 0.0254, 0.6541], ["C", "8f", 0.1925, 0.108, 0.0898], ["H", "8f", 0.0246, 0.3366, 0.3487], ["H", "8f", 0.0239, 0.1428, 0.6198], ["H", "8f", 0.0737, 0.1339, 0.8161], ["H", "8f", 0.0746, 0.3046, 0.0694], ["H", "8f", 0.1223, 0.3362, 0.2674], ["H", "8f", 0.1237, 0.2023, 0.5734], ["H", "8f", 0.1756, 0.1356, 0.7621], ["H", "8f", 0.2296, 0.4659, 0.9429], ["O", "8f", 0.1817, 0.3382, 0.0166], ["O", "8f", 0.2435, 0.052, 0.6123]], "relaxed_in": "r²SCAN+rVV10", "starting_structure": "a measured one from the Crystallography Open Database"}, "ground_state": {"method": "r²SCAN+rVV10", "program": "our DFT code", "energy_above_hull_meV_per_atom": 82, "magnetic_order": "none"}, "notes_on_the_results": {"notes": ["The remaining notes are on the crystal's structure and ground state.", "Its volume ends 7% smaller than in the measured structure from which it began. The calculation leaves out thermal and zero-point expansion."]}, "run_times": {"this_property": ["Our DFT code, r²SCAN+rVV10 single point with density of states (58 atoms, 108 k-points, 1,183-point k-mesh for the density of states): 3.2 min on 16 vCPUs (Intel Xeon)."]}}